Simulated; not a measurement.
{"formula": "AgRhF6", "space_group": "P-1", "property": "band gap", "method": {"name": "HSE06, without phonons or spin–orbit coupling", "program": "dft", "known_error": "In our one test on a magnet of a 4d or 5d metal HSE06's gap was about 2 eV wider than the measured one, and in 44 magnetic insulators of 3d metals it missed by 0.7 eV on average."}, "notes": ["The least direct gap is taken within one spin.", "HSE06's band edges were sought on its k-mesh, at points where the ground state's bands lie at or near their edges, and where its own levels pointed to a narrower gap. So a place that symmetry doesn't fix is usually taken from those bands, and is only rough.", "An atomic sphere holds only a third to three quarters of a 4d or 5d ion's spin.", "Coordinates of k are in the reciprocal axes of the conventional cell.", "The remaining notes are on the crystal's structure and ground state.", "r²SCAN can choose the wrong magnetic order, or give one to a crystal that really has none."], "caution": "The crystal's structure or ground state is in some doubt; see the notes after the results.", "structure": {"cell": {"a": 4.986, "b": 5.034, "c": 5.551, "alpha": 113.66, "beta": 91.44, "gamma": 118.79}, "sites": [["Ag", "1a", 0, 0, 0], ["Rh", "1f", 0.5, 0, 0.5], ["F", "2i", 0.1222, 0.5741, 0.2775], ["F", "2i", 0.2677, 0.1524, 0.7212], ["F", "2i", 0.4355, 0.1728, 0.2641]], "relaxed_in": "r²SCAN", "starting_structure": "a calculated one from the Alexandria database"}, "values": {"band_gap_eV": 1.54, "gap_type": "indirect, but nearly direct", "valence_top_at": "near k = (0.36, 0.06, 0.27)", "conduction_bottom_at": "near k = (0.2, 0.25, 0.25)", "least_direct_gap_eV": 1.56, "least_direct_gap_at": "near k = (0.3, 0.14, 0.27)", "sizes_of_the_largest_moments_within_atomic_spheres_μB": {"Rh": 0.63, "Ag": 0.62, "F": 0.1}}, "ground_state": {"method": "r²SCAN", "program": "dft", "energy_above_hull_meV_per_atom": 0, "band_gap_eV": 0.11, "magnetic_order": "ferromagnetic"}, "notes_on_the_results": {"notes": ["At their nearest, the two edges' k-points lie 0.26 Å⁻¹ apart.", "Both edges belong to the minority spin.", "The remaining notes are on the crystal's structure and ground state.", "The crystal's relaxation began in space group C2/m with 8 atoms in the primitive cell, and didn't keep that symmetry.", "The ground state leaves out spin–orbit coupling, which is strong on Rh, and can change or remove the moments, and with them the order and any gap."]}, "run_times": {"this_property": ["HSE06 single point with band energies, 2 runs (8 atoms, 80 k-points, spin-polarised): 36 s (bands at 11 k-points) and 38 s (bands at 14 k-points) on 16 vCPUs (AMD EPYC)."]}}